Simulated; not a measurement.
{"formula": "SrSnTeO6", "space_group": "P312", "property": "surface energy and band edges", "of": {"face": "(2 -1 -1 2)", "termination": "O, with O at 0.19 Å and SrSnTeO2 at 0.30 Å beneath it as cut"}, "method": {"name": "r²SCAN on a slab, with HSE06 for the band edges that are marked so", "program": "dft", "known_error": "In our tests on ten faces, ionisation energies were on average 0.4 eV off in HSE06 and 0.8 in r²SCAN, and up to 1.1 and 1.7 too low (MgO), and seven faces' affinities 0.3 and 0.4 eV off on average, and up to 0.9 and 1.2; the surface energy is untested."}, "notes": ["The band edges are the crystal's own, and leave out the face's states in the gap.", "The cut breaks 5.7 Sr–O (2.55 Å), 2.9 Sn–O (2.07 Å) and 2.9 Te–O (1.94 Å) bonds per nm², for the two new faces together.", "The slab is bare and stoichiometric. A learned potential (PET-OMat) chose its cut and starting positions, from which r²SCAN relaxed it, with its middle held. A reconstruction may have been missed.", "The values leave out spin–orbit coupling.", "The remaining notes are on the crystal's structure and ground state.", "The gap in r²SCAN is typically 20 to 30% too narrow, by our tests."], "values": {"surface_energy_J_per_m2": 1.08, "ionisation_energy_eV": 7.13, "electron_affinity_eV": 3.65, "ionisation_energy_hse06_eV": 7.95, "electron_affinity_hse06_eV": 3.36, "gap_at_face_eV": 2.53, "filled_surface_states_above_valence_top_eV": 0.8, "empty_surface_states_below_conduction_bottom_eV": 0.15, "tensile_surface_stress_averaged_over_directions_N_per_m": 0.8, "outer_atoms_move_out_from_slab_middle_A": {"O": 0.2}}, "structure": {"cell": {"a": 5.319, "c": 5.368}, "sites": [["Sr", "1a", 0, 0, 0], ["Sn", "1d", "1/3", "2/3", 0.5], ["Te", "1f", "2/3", "1/3", 0.5], ["O", "6l", 0.3847, 0.0186, 0.705]], "relaxed_in": "r²SCAN", "starting_structure": "a calculated one, made by putting other elements into a structure from the Materials Project or the Crystallography Open Database and relaxing it with the learned potential PET-OMat", "slab": {"atoms": 81, "thickness_A": 17.0, "surface_cell": {"a": 7.56, "b": 9.21, "gamma": 90.0}}}, "ground_state": {"method": "r²SCAN", "program": "dft", "energy_above_hull_meV_per_atom": 0, "magnetic_order": "none"}, "run_times": {"this_property": ["The learned potential PET-OMat, first guess at the structure, which DFT may not use (9 atoms): 8 s on 4 vCPUs (Intel Xeon).", "The learned potential PET-OMat, screening and relaxations of candidate slabs, 4 runs (at most 128 atoms): from 97 s (1 face) to 8.9 min (13 faces) on 16 vCPUs (AMD EPYC), summing to 15 min.", "r²SCAN relaxation in a fixed cell (54 atoms, 8 k-points, cell with vacuum, 6 steps): 3.4 min on 4 vCPUs (Intel Xeon Platinum 8488C).", "r²SCAN single point, 4 runs: from 8 s (9 atoms, 117 k-points) to 83 s (54 atoms, 12 k-points, cell with vacuum) on 4 vCPUs, summing to 2.2 min.", "r²SCAN relaxation in a fixed cell, 5 runs (cell with vacuum): from 42 s (54 atoms, 6 k-points, 6 steps) to 61 s (81 atoms, 6 k-points, 7 steps) on 16 vCPUs (AMD EPYC), summing to 4.3 min.", "r²SCAN single point, 10 runs: from 18 s (54 atoms, 4 k-points, cell with vacuum) to 1.8 min (45 atoms, 88 k-points, cell with vacuum) on 16 vCPUs (AMD EPYC), summing to 6.0 min.", "r²SCAN single point, 2 runs: 13 s (9 atoms, 84 k-points) and 58 s (54 atoms, 4 k-points, cell with vacuum) on 4 vCPUs (AMD EPYC).", "r²SCAN single point with band energies, 3 runs (cell with vacuum): from 71 s (81 atoms, 9 k-points, bands at 14 k-points) to 77 s (72 atoms, 12 k-points, bands at 18 k-points) on 16 vCPUs (AMD EPYC), summing to 3.7 min.", "r²SCAN single point with band energies (9 atoms, 4×4×4 k-mesh, bands at 1 k-point): 7 s on 4 vCPUs (AMD EPYC).", "HSE06 single point with band energies (9 atoms, 4×4×4 k-mesh, bands at 1 k-point): 16 s on 16 vCPUs (AMD EPYC).", "HSE06 single point, 3 runs (54 atoms, cell with vacuum): from 44 s (4 k-points) to 1.8 min (6 k-points) on 16 vCPUs (AMD EPYC), summing to 3.6 min.", "Together these used 9.1 vCPU-hours.", "These runs were for 4 cuts of its faces together."]}}